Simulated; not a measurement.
{"formula": "Ta4CoNi", "space_group": "P4/mcc", "property": "optical response and colour of a metal", "method": {"name": "r²SCAN", "program": "dft", "known_error": "In our tests on 21 metals, its reflectance near 633 nm missed the measured one by 4 percentage points in the median, but by 19 to 28 in copper, TiN and AuAl₂, and in an earlier test by 38 in VN."}, "notes": ["The spectrum is that of independent particles, without local fields or spin–orbit coupling. The free electrons' damping isn't calculated, but taken as 0.1 eV. The transitions between bands are smeared by 0.1 eV, and their lifetimes, which would smooth peaks and dips, are left out.", "A reflectance is a flat surface's at normal incidence, and the colour is that of its mirror reflection in daylight. They and ε are means over polarisations. The film is free-standing and has that mean ε, and the sunlight is AM1.5G. The sphere is far smaller than the wavelength, and a value for a range is a mean over photon energy.", "The lowest plasmon is taken as the first energy at which ε₁ rises through zero with an ε₂ under 2, or under 5 if that zero is sharp. The strongest peak of energy loss can lie far higher. Over 8 eV ε₁ often grazes zero, so the plasmon can be many eV wide, and another zero could have counted. Its energy hasn't been tested against measurement."], "structure": {"cell": {"a": 6.137, "c": 4.901}, "sites": [["Ta", "8m", 0.1574, 0.337, 0], ["Co", "2a", 0, 0, 0.25], ["Ni", "2c", 0.5, 0.5, 0.25]], "relaxed_in": "r²SCAN", "starting_structure": "a calculated one from the Alexandria database"}, "values": {"unscreened_plasma_energy_of_free_electrons_eV": 3.44, "least_unscreened_plasma_energy_over_polarisations_eV": 3.34, "polarisation_of_plasmon_and_onset": "none, as they are those of the mean ε", "lowest_plasmon_eV": 20.52, "interband_onset_eV": null, "reflectance_percent": {"450 nm": 54, "550 nm": 57, "633 nm": 59, "650 nm": 60}, "permittivity_at_633_nm": {"ε1": -1.7, "ε2": 25}, "interband_ε2": {"0.5 eV": 77, "0.75 eV": 56, "1 eV": 51, "1.25 eV": 42, "1.5 eV": 37, "2 eV": 25, "3 eV": 19, "5 eV": 13}, "plasmonic_quality_−ε1/ε2_at_633_nm": 0.07, "colour_CIELAB": {"L*": 80, "a*": 0, "b*": 2, "C*": 2}, "sunlight_absorbed_by_an_opaque_piece_percent": 38, "daylight_through_a_10_nm_film_percent": 18, "width_of_hyperbolic_range_eV": 0.0, "absorption_of_a_small_sphere_in_water_um2_per_um3": {"400 to 700 nm": 12, "700 to 1350 nm": 3.7}, "mean_interband_ε2_from_800_to_2500_nm": 50}, "ground_state": {"method": "r²SCAN", "program": "dft", "energy_above_hull_meV_per_atom": 0, "magnetic_order": "none"}, "notes_on_the_results": {"notes": ["The free electrons' plasma energy is 3.44 eV (3.3 across c and 3.6 along c). The mean ε₁ first rises through zero at 0.83 eV, but with an ε₂ of 55 that is too damped to count as a plasmon. The lowest zero that is sharp, or has little loss, is the plasmon at 20.52 eV.", "The mean ε₂ of the transitions between bands is already over 1 at 0.3 eV, the lowest energy that is looked at, so no onset is given. A clear window, in which it stays under 1 just above the plasmon, is looked for only where the plasmon lies under 5 eV.", "The absorption of a small sphere of it in water has no strong, clear peak between 0.5 and 5 eV, but rises to 40 μm² per μm³ by 5 eV. The sphere's plasmon needs ε₁ near −3.5 and a small ε₂.", "From 4.14 eV to 4.45 eV, ε₁ is negative for one polarisation and positive for another, and that is the widest of several such stretches. But to count as hyperbolic it has to be larger in size than ε₂ in both, and no such range is 0.05 eV wide. Within that stretch it comes nearest at 4.29 eV, where ε is −0.50 + 10i across c and 0.59 + 12i along c."]}, "run_times": {"this_property": ["r²SCAN single point with independent-particle optics (12 atoms, 300 k-points, 150-point k-mesh for the optics, 206 bands, k·p interpolation between the k-points): 3.0 min on 4 vCPUs (Intel Xeon)."]}}